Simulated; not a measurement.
{"layers_of": "Cp", "formula": "C5H5", "series": "Only the coverage changes.", "abbreviations": {"Cp": "cyclopentadienyl, C5H5"}, "face": "Ir(100)", "about": "Part of a network of reactions for the thermal atomic layer deposition of Ir on itself. The slab was cut from the crystal at rev-vdW-DF2's lattice (a = 3.859 Å), and is 7.7 Å thick, with its lowest 60% of atoms held. In rev-vdW-DF2 its surface energy is 22% above that of the lowest face that was tried, (111). In rev-vdW-DF2's tests of this slab with Cl, CO and an adatom, a finer k-mesh than the energies' moved an energy of adsorption by up to 0.009 eV (0.5%), a wider cell (where the site was the same) by 0.02 eV (0.9%), and more held layers by 0.06 eV (3.3%), where the percentages are of those energies' mean size. This face is as it was cut. A real clean Ir(100) takes on a denser, nearly hexagonal top layer, which many adsorbates undo, and which wasn't calculated.", "method": "Plane-wave PAW DFT in our DFT code. rev-vdW-DF2 made the structures and vibrations, from starts that learned potentials proposed, and r²SCAN+rVV10, optB88-vdW and RPBE are single points on those structures. optB88-vdW is close kin to rev-vdW-DF2, so their agreement shows little. RPBE has no dispersion, so it binds large fragments too weakly, to the slab and to each other. A star marks what is adsorbed. Energies are electronic, with no zero-point energy unless they say so. PET-MAD ran with D3 dispersion. The slab is Ir125, with its lowest 75 atoms held, in a cell of 1.86 nm² by 27.5 Å, with a dipole correction. Its k-mesh is 2×2 shifted for structures and 3×3 shifted for energies, which are extrapolated from a Gaussian smearing of 0.2 eV. Each energy had a search for lower electronic states. rev-vdW-DF2's also tested for a magnet, and the other methods have spin only where it found one. Each layer is the lowest that was found with every copy whole and touching the slab, and with no atom of the slab over about 1.8 Å from its site. It has to repeat with the cell, so an order that doesn't fit is missed. Copies may not come within bonding distance, of about 1.25 single bonds, except by metal, Si or B atoms, or as bare P. Nothing here tests a layer against breaking up, or against a compound of the film. The cell holds only a few copies, and some counts can't pack evenly in it. So where the binding jumps, and by how much, depends on the cell as well as on the ligand. ", "known_errors": ["Against 9 binding energies of H, O and small molecules on Ru, Rh and Ir, derived from measurements, the mean absolute error was 0.33 eV (29% of the mean size) in rev-vdW-DF2, 0.49 (43%) in r²SCAN+rVV10, 0.33 (29%) in optB88-vdW and 0.29 (25%) in RPBE. In rev-vdW-DF2, all of them were too strong. RPBE's error is mostly that of NH₃ and two alkanes, which it binds too weakly or not at all. In rev-vdW-DF2, 7 differences between them of over 0.2 eV (0.61 on average) were 25% off, and 100% had the right sign. So rev-vdW-DF2 missed our pass mark (0.2 eV and 25%, with differences under 50% off and 85% right in sign). Trends between faces are barely tested. No measured case had a halogen, a precursor or a large ligand, or was on Mo or a compound.", "Against the 7 densest layers seen in vacuum on Ru and Rh, the mean absolute error was 0.10 of a layer (17% of the mean size) in rev-vdW-DF2, 0.14 (23%) in r²SCAN+rVV10, 0.10 (17%) in optB88-vdW and 0.08 (14%) in RPBE. Ours end where one more molecule binds by under 30 kT, partly at assumed temperatures, and Cl's and Br's were 56% and 31% too dense in rev-vdW-DF2, though slow sticking may limit the measured ones. Against 2 measured falls of binding with coverage on Ru, the mean absolute error was 0.18 eV (41% of the mean size) in rev-vdW-DF2, 0.15 (34%) in r²SCAN+rVV10, 0.18 (40%) in optB88-vdW and 0.07 (16%) in RPBE. So rev-vdW-DF2 met our pass mark (20% in the layers, and 0.2 eV and 50% in the falls). No measured case was of a large ligand, or on Mo or a compound.", "For 42 random fragments and faces, a search twice as long from another seed differed by 0.010 eV a copy on average over 216 counts (4% of their mean change with coverage), and 0.24 at worst, where no atom of the slab had moved by over 0.8 Å. Where one had, it was 0.037 eV a copy on average over 69 counts (11% of their mean change with coverage), and 0.23 at worst.", "In 54 random cases with no spin in the narrower cells, VASP's r²SCAN+rVV10 gave the changes in a copy's mean energy with coverage within 0.011 eV of this program's on average (2.4% of their mean size), and 0.05 eV at worst."], "search": "At each count the learned potential PET-MAD began 48 to 96 relaxations, of ordered and random arrangements and of changes to the lowest. Another learned potential also ranked the lowest, with short anneals. DFT relaxed up to 4 of each count, and a lower one may exist.", "reaction": "5 CH4(g) → (Cp)* + 7.5 H2(g)", "how_to_read": "A further copy's energy is the mean for those added since the row before. Structures have z from the clean slab's highest atom, and leave out H. Distances between copies leave out H.", "clean_face_in_rev-vdW-DF2": {"sides_Å": [[13.64, 0.0], [0.0, 13.64]], "repeats_of_its_smallest_cell": 25, "work_function_eV": 5.81, "highest_atoms_Å": "Ir 1.36 1.36 -1.82; Ir 1.36 4.09 -1.82; Ir 1.36 6.82 -1.82; Ir 1.36 9.55 -1.82; Ir 1.36 12.28 -1.82; Ir 4.09 1.36 -1.82; Ir 4.09 4.09 -1.82; Ir 4.09 6.82 -1.82; Ir 4.09 9.55 -1.82; Ir 4.09 12.28 -1.82; Ir 6.82 1.36 -1.82; Ir 6.82 4.09 -1.82; Ir 6.82 6.82 -1.82; Ir 6.82 9.55 -1.82; Ir 6.82 12.28 -1.82; Ir 9.55 1.36 -1.82; Ir 9.55 4.09 -1.82; Ir 9.55 6.82 -1.82; Ir 9.55 9.55 -1.82; Ir 9.55 12.28 -1.82; Ir 12.28 1.36 -1.82; Ir 12.28 4.09 -1.82; Ir 12.28 6.82 -1.82; Ir 12.28 9.55 -1.82; Ir 12.28 12.28 -1.82; Ir 0.00 0.00 0.00; Ir 0.00 2.73 0.00; Ir 0.00 5.46 0.00; Ir 0.00 8.19 0.00; Ir 0.00 10.91 0.00; Ir 2.73 0.00 0.00; Ir 2.73 2.73 0.00; Ir 2.73 5.46 0.00; Ir 2.73 8.19 0.00; Ir 2.73 10.91 0.00; Ir 5.46 0.00 0.00; Ir 5.46 2.73 0.00; Ir 5.46 5.46 0.00; Ir 5.46 8.19 0.00; Ir 5.46 10.91 0.00; Ir 8.19 0.00 0.00; Ir 8.19 2.73 0.00; Ir 8.19 5.46 0.00; Ir 8.19 8.19 0.00; Ir 8.19 10.91 0.00; Ir 10.91 0.00 0.00; Ir 10.91 2.73 0.00; Ir 10.91 5.46 0.00; Ir 10.91 8.19 0.00; Ir 10.91 10.91 0.00"}, "layers": [{"copies": 1, "per_nm²": 0.5, "each_further_copy_eV": {"rev-vdW-DF2": 2.85, "r²SCAN+rVV10": 3.23, "optB88-vdW": 2.99, "RPBE": 4.77, "range": "1.92 eV, 55% of their mean size (0.38 eV without RPBE)", "signs": "agree"}, "in_rev-vdW-DF2": {"copies_by_their_bonds": {"C to 1 Ir (×5)": 1}, "bonds_to_the_slab_Å": {"C–Ir": "2.15 to 2.29"}, "mean_bader_charge_e": -0.1, "work_function_eV": 5.22, "largest_move_of_a_slab_atom_Å": 0.12, "structure_Å": "C 5.47 12.64 2.15; C 4.84 11.31 2.05; C 3.35 11.54 2.01; C 3.13 13.02 2.05; C 4.46 13.66 2.15"}}, {"copies": 2, "per_nm²": 1.1, "each_further_copy_eV": {"rev-vdW-DF2": 2.94, "r²SCAN+rVV10": 3.33, "optB88-vdW": 3.07, "RPBE": 4.89, "range": "1.95 eV, 55% of their mean size (0.39 eV without RPBE)", "signs": "agree"}, "mean_of_all_copies_eV": {"rev-vdW-DF2": 2.9, "r²SCAN+rVV10": 3.28, "optB88-vdW": 3.03, "RPBE": 4.83}, "in_rev-vdW-DF2": {"copies_by_their_bonds": {"C to 1 Ir (×5)": 2}, "bonds_to_the_slab_Å": {"C–Ir": "2.14 to 2.29"}, "to_the_nearest_other_copy_Å": "4.11", "mean_bader_charge_e": -0.15, "work_function_eV": 4.74, "largest_move_of_a_slab_atom_Å": 0.12, "structure_Å": "C 1.73 10.90 2.15; C 0.40 11.52 2.05; C 0.61 13.01 2.01; C 2.10 13.24 2.05; C 2.74 11.91 2.15; C 7.59 0.42 2.05; C 6.10 0.62 2.01; C 5.86 2.11 2.05; C 7.18 2.76 2.15; C 8.21 1.76 2.15"}}, {"copies": 3, "per_nm²": 1.6, "each_further_copy_eV": {"rev-vdW-DF2": 3.04, "r²SCAN+rVV10": 3.44, "optB88-vdW": 3.17, "RPBE": 5.04, "range": "2.00 eV, 54% of their mean size (0.40 eV without RPBE)", "signs": "agree"}, "mean_of_all_copies_eV": {"rev-vdW-DF2": 2.95, "r²SCAN+rVV10": 3.33, "optB88-vdW": 3.08, "RPBE": 4.9}, "in_rev-vdW-DF2": {"copies_by_their_bonds": {"C to 1 Ir (×5)": 3}, "bonds_to_the_slab_Å": {"C–Ir": "2.14 to 2.29"}, "to_the_nearest_other_copy_Å": "3.88 to 3.99", "mean_bader_charge_e": -0.2, "work_function_eV": 4.36, "largest_move_of_a_slab_atom_Å": 0.13, "structure_Å": "C -0.03 12.63 2.16; C 0.61 11.31 2.05; C 2.10 11.53 2.01; C 2.31 13.03 2.04; C 0.97 13.65 2.15; C 11.90 8.20 2.15; C 13.22 7.56 2.04; C 12.99 6.07 2.01; C 11.50 5.86 2.05; C 10.88 7.20 2.16; C 4.49 2.72 2.15; C 3.15 3.36 2.04; C 3.38 4.85 2.01; C 4.87 5.07 2.05; C 5.50 3.74 2.16"}}, {"copies": 4, "per_nm²": 2.1, "each_further_copy_eV": {"rev-vdW-DF2": 3.12, "r²SCAN+rVV10": 3.52, "optB88-vdW": 3.24, "RPBE": 5.17, "range": "2.05 eV, 54% of their mean size (0.40 eV without RPBE)", "signs": "agree"}, "mean_of_all_copies_eV": {"rev-vdW-DF2": 2.99, "r²SCAN+rVV10": 3.38, "optB88-vdW": 3.12, "RPBE": 4.97}, "in_rev-vdW-DF2": {"copies_by_their_bonds": {"C to 1 Ir (×5)": 4}, "bonds_to_the_slab_Å": {"C–Ir": "2.13 to 2.28"}, "to_the_nearest_other_copy_Å": "3.68 to 3.88", "mean_bader_charge_e": -0.24, "work_function_eV": 4.05, "largest_move_of_a_slab_atom_Å": 0.14, "structure_Å": "C 0.98 -0.03 2.16; C 2.31 0.60 2.04; C 2.09 2.09 2.01; C 0.60 2.31 2.04; C -0.03 0.98 2.15; C 4.83 7.82 2.04; C 3.34 7.59 2.01; C 3.12 6.11 2.04; C 4.45 5.47 2.15; C 5.46 6.49 2.15; C 9.93 10.94 2.15; C 8.60 10.29 2.04; C 8.84 8.81 2.01; C 10.33 8.60 2.04; C 10.95 9.93 2.16; C 7.18 2.74 2.16; C 5.87 2.08 2.04; C 6.12 0.59 2.00; C 7.62 0.41 2.04; C 8.22 1.76 2.16"}}, {"copies": 5, "per_nm²": 2.7, "each_further_copy_eV": {"rev-vdW-DF2": 3.28, "r²SCAN+rVV10": 3.71, "optB88-vdW": 3.41, "RPBE": 5.43, "range": "2.15 eV, 54% of their mean size (0.43 eV without RPBE)", "signs": "agree"}, "mean_of_all_copies_eV": {"rev-vdW-DF2": 3.05, "r²SCAN+rVV10": 3.44, "optB88-vdW": 3.18, "RPBE": 5.06}, "in_rev-vdW-DF2": {"copies_by_their_bonds": {"C to 1 Ir (×5)": 5}, "bonds_to_the_slab_Å": {"C–Ir": "2.14 to 2.28"}, "to_the_nearest_other_copy_Å": "3.71", "mean_bader_charge_e": -0.28, "work_function_eV": 3.85, "largest_move_of_a_slab_atom_Å": 0.13, "structure_Å": "C 5.47 7.24 2.15; C 4.88 5.89 2.03; C 3.38 6.07 2.00; C 3.12 7.56 2.04; C 4.43 8.22 2.15; C 10.93 9.96 2.15; C 10.33 8.62 2.03; C 8.84 8.80 2.00; C 8.57 10.28 2.04; C 9.89 10.95 2.15; C 13.66 4.50 2.15; C 13.06 3.15 2.03; C 11.56 3.35 2.00; C 11.31 4.84 2.03; C 12.63 5.49 2.15; C 8.21 1.76 2.15; C 7.60 0.42 2.03; C 6.10 0.62 2.00; C 5.86 2.11 2.03; C 7.19 2.76 2.14; C 1.71 13.68 2.15; C 0.39 13.02 2.03; C 0.65 11.53 2.00; C 2.14 11.34 2.03; C 2.75 12.68 2.15"}}, {"copies": 6, "per_nm²": 3.2, "each_further_copy_eV": {"rev-vdW-DF2": 6.05, "r²SCAN+rVV10": 6.52, "optB88-vdW": 6.19, "RPBE": 8.68, "range": "2.63 eV, 38% of their mean size (0.47 eV without RPBE)", "signs": "agree"}, "mean_of_all_copies_eV": {"r²SCAN+rVV10": 3.96, "optB88-vdW": 3.68, "RPBE": 5.66}, "in_rev-vdW-DF2": {"copies_by_their_bonds": {"C to 1 Ir (×5)": 6}, "bonds_to_the_slab_Å": {"C–Ir": "2.08 to 2.28"}, "to_the_nearest_other_copy_Å": "2.61 to 3.25", "mean_bader_charge_e": -0.32, "work_function_eV": 3.73, "largest_move_of_a_slab_atom_Å": 0.5, "structure_Å": "C 7.25 2.58 2.01; C 7.87 1.28 2.25; C 6.84 0.25 2.26; C 5.54 0.88 2.03; C 5.77 2.36 1.97; C 11.58 7.50 1.97; C 13.07 7.71 2.01; C 13.69 6.37 2.13; C 12.65 5.38 2.13; C 11.33 6.02 2.01; C 0.57 0.48 2.01; C 2.06 0.69 1.97; C 2.31 2.17 2.01; C 1.00 2.81 2.13; C -0.04 1.83 2.14; C 8.10 7.31 2.04; C 7.88 5.83 1.97; C 6.39 5.61 2.01; C 5.77 6.91 2.26; C 6.80 7.94 2.26; C 2.34 10.23 2.11; C 2.97 8.89 2.04; C 4.45 9.16 2.15; C 4.70 10.64 2.04; C 3.36 11.25 2.12; C 10.67 12.94 2.04; C 9.19 12.67 2.14; C 8.94 11.19 2.04; C 10.29 10.58 2.12; C 11.30 11.60 2.11"}}, {"copies": 7, "per_nm²": 3.8, "each_further_copy_eV": {"rev-vdW-DF2": 6.71, "r²SCAN+rVV10": 7.16, "optB88-vdW": 6.75, "RPBE": 8.92, "range": "2.21 eV, 30% of their mean size (0.45 eV without RPBE)", "signs": "agree"}, "mean_of_all_copies_eV": {"rev-vdW-DF2": 4.0, "r²SCAN+rVV10": 4.41, "optB88-vdW": 4.12, "RPBE": 6.13}, "in_rev-vdW-DF2": {"copies_by_their_bonds": {"C to 1 Ir (×5)": 4, "C to 1 Ir": 1, "C to 1 Ir (×3); C to 2 Ir (×2)": 1, "C to 1 Ir (×4); C to 2 Ir": 1}, "bonds_to_the_slab_Å": {"C–Ir": "2.06 to 2.44"}, "to_the_nearest_other_copy_Å": "2.57 to 3.27", "mean_bader_charge_e": -0.31, "work_function_eV": 3.84, "largest_move_of_a_slab_atom_Å": 0.33, "structure_Å": "C 3.62 5.46 4.31; C 2.47 6.35 4.34; C 1.80 6.24 3.15; C 2.48 5.25 2.29; C 3.62 4.80 3.11; C 3.71 11.20 2.09; C 4.99 10.52 2.02; C 4.65 9.07 2.06; C 3.17 8.90 2.01; C 2.62 10.26 2.12; C 8.34 0.99 2.13; C 7.58 2.25 2.01; C 6.12 1.89 1.99; C 6.05 0.38 2.00; C 7.44 -0.12 2.13; C 11.48 8.64 2.02; C 12.95 9.00 1.99; C 13.01 10.51 2.00; C 11.62 11.01 2.13; C 10.73 9.90 2.13; C 8.28 7.12 2.04; C 8.01 5.66 1.99; C 6.55 5.47 1.97; C 5.92 6.78 2.01; C 7.01 7.80 2.06; C 0.80 1.88 2.10; C 2.30 1.99 2.03; C 2.79 0.60 2.10; C 1.66 -0.30 2.07; C 0.41 0.44 2.03; C 10.89 5.13 2.01; C 12.34 5.33 1.85; C 13.00 4.01 2.00; C 11.91 3.00 2.13; C 10.65 3.67 2.12"}}, {"copies": 8, "per_nm²": 4.3, "each_further_copy_eV": {"rev-vdW-DF2": 8.09, "r²SCAN+rVV10": 8.87, "optB88-vdW": 7.85, "RPBE": 9.7, "range": "1.85 eV, 21% of their mean size (1.02 eV without RPBE)", "signs": "agree"}, "mean_of_all_copies_eV": {"rev-vdW-DF2": 4.51, "r²SCAN+rVV10": 4.97, "optB88-vdW": 4.58, "RPBE": 6.57}, "in_rev-vdW-DF2": {"copies_by_their_bonds": {"C to 1 Ir (×5)": 4, "C to 1 Ir": 2, "C to 1 Ir (×2)": 1, "C to 1 Ir (×2); C to 2 Ir (×3)": 1}, "bonds_to_the_slab_Å": {"C–Ir": "2.08 to 2.48"}, "to_the_nearest_other_copy_Å": "2.59 to 3.08", "mean_bader_charge_e": -0.27, "work_function_eV": 4.02, "largest_move_of_a_slab_atom_Å": 0.3, "structure_Å": "C -0.20 9.30 2.10; C 0.58 10.54 2.00; C 2.03 10.17 1.98; C 2.07 8.67 2.00; C 0.69 8.17 2.11; C 5.52 3.78 2.10; C 4.95 5.12 1.98; C 3.45 4.97 1.96; C 3.17 3.51 2.01; C 4.46 2.82 2.11; C 7.85 7.17 2.09; C 8.78 8.26 2.11; C 10.16 7.74 2.02; C 10.00 6.25 2.07; C 8.56 5.90 2.02; C 6.32 14.35 3.16; C 6.60 13.66 4.31; C 6.02 12.34 4.22; C 5.38 12.23 3.02; C 5.50 13.49 2.27; C 0.50 0.19 2.26; C 0.12 -0.33 3.51; C 1.29 -0.67 4.23; C 2.40 -0.37 3.46; C 1.97 0.22 2.21; C 10.12 11.03 2.10; C 11.08 12.09 2.07; C 10.41 13.39 2.01; C 8.94 13.12 1.96; C 8.76 11.63 2.00; C 5.12 8.68 2.36; C 4.73 7.72 3.43; C 5.52 7.92 4.53; C 6.46 8.98 4.25; C 6.22 9.43 2.98; C 13.69 3.22 2.03; C 12.26 2.88 1.89; C 11.48 4.12 1.98; C 12.47 5.23 2.06; C 13.81 4.68 2.07"}}, {"copies": 9, "per_nm²": 4.8, "each_further_copy_eV": {"rev-vdW-DF2": 8.58, "r²SCAN+rVV10": 9.32, "optB88-vdW": 8.53, "RPBE": 10.87, "range": "2.34 eV, 25% of their mean size (0.79 eV without RPBE)", "signs": "agree"}, "mean_of_all_copies_eV": {"rev-vdW-DF2": 4.96, "r²SCAN+rVV10": 5.45, "optB88-vdW": 5.02, "RPBE": 7.05}, "in_rev-vdW-DF2": {"copies_by_their_bonds": {"C to 1 Ir (×2)": 3, "C to 1 Ir (×4); C to 2 Ir": 2, "C to 1 Ir (×5)": 2, "C to 1 Ir": 1, "C to 1 Ir (×3)": 1}, "bonds_to_the_slab_Å": {"C–Ir": "2.10 to 2.47"}, "to_the_nearest_other_copy_Å": "2.59 to 3.13", "mean_bader_charge_e": -0.26, "work_function_eV": 3.97, "largest_move_of_a_slab_atom_Å": 0.59, "structure_Å": "C -0.02 8.91 2.06; C 0.24 10.38 1.98; C 1.71 10.56 1.95; C 2.33 9.22 2.00; C 1.27 8.24 2.06; C 8.02 1.34 2.00; C 8.88 0.20 2.03; C 10.29 0.66 1.99; C 10.23 2.17 1.98; C 8.80 2.55 2.00; C 5.66 3.64 2.10; C 5.06 4.97 1.97; C 3.58 4.79 1.92; C 3.33 3.31 1.96; C 4.63 2.65 2.11; C 8.66 7.43 1.90; C 10.11 7.74 2.02; C 10.76 6.48 2.35; C 9.81 5.41 2.34; C 8.48 5.95 2.00; C 5.77 13.38 3.46; C 5.64 12.28 4.32; C 5.11 11.20 3.60; C 4.90 11.61 2.25; C 5.27 13.02 2.17; C 0.55 0.20 2.15; C 0.09 -0.34 3.37; C 1.21 -0.63 4.18; C 2.38 -0.31 3.49; C 2.02 0.25 2.21; C 10.49 10.79 2.18; C 10.86 11.34 3.43; C 9.71 11.54 4.20; C 8.59 11.16 3.46; C 9.02 10.65 2.19; C 5.33 8.33 2.40; C 4.44 7.51 3.24; C 4.98 7.34 4.49; C 6.23 8.07 4.54; C 6.43 8.66 3.32; C 14.17 3.36 3.07; C 13.09 3.12 2.09; C 12.38 4.47 2.08; C 13.55 5.41 2.24; C 14.44 4.68 3.15"}}], "denser_layers": "The search stopped once further copies bound over 3.5 eV more weakly than a lone one on PET-MAD. Beyond 6 in the cell further copies bind over 3.5 eV more weakly than a lone one in rev-vdW-DF2, so those rows are forced packings. A real layer may saturate well before that.", "whether_the_methods_agree_on_further_copies": {"margin_eV": 0.05, "on_each_member's_sign": {"agree": 9, "disagree": 0}, "on_each_pair's_order": {"agree": 36, "disagree": 0}}, "run_times": ["a search for a fragment's layers with the learned potential PET-MAD (215 atoms): 6,390 s on 16 vCPUs (AMD EPYC).", "anneals by molecular dynamics, and relaxations with a learned potential, and not DFT, 9 runs (135 to 215 atoms): 133 to 179 s each on one shared H100.", "relaxations with a learned potential, and not DFT, 9 runs (135 to 215 atoms): 1 to 5 s each on one shared H100.", "rev-vdW-DF2 relaxation of a slab in our DFT code, 33 runs (125 to 215 atoms): 186 to 2,761 s each on 16 vCPUs (AMD EPYC, Intel Xeon).", "a run of our DFT code that needed more memory, 8 runs (125 to 195 atoms): 273 to 694 s each on 16 vCPUs (AMD EPYC, Intel Xeon).", "rev-vdW-DF2 single point on a slab in our DFT code, with a search for lower electronic states, 10 runs (125 to 215 atoms): 417 to 1,411 s each on 32 vCPUs (AMD EPYC, Intel Xeon).", "r²SCAN+rVV10 single point on a slab in our DFT code, with a search for lower electronic states, 8 runs (125 to 195 atoms): 522 to 1,378 s each on 16 vCPUs (AMD EPYC, Intel Xeon).", "optB88-vdW single point on a slab in our DFT code, with a search for lower electronic states, 8 runs (125 to 195 atoms): 178 to 364 s each on 16 vCPUs (AMD EPYC, Intel Xeon).", "RPBE single point on a slab in our DFT code, with a search for lower electronic states, 8 runs (125 to 195 atoms): 152 to 439 s each on 16 vCPUs (AMD EPYC, Intel Xeon).", "rev-vdW-DF2 single point on a slab in our DFT code, with a search for lower electronic states (125 atoms): 92 s on 16 vCPUs (AMD EPYC).", "r²SCAN+rVV10 single point on a slab in our DFT code, with a search for lower electronic states, 2 runs (205 to 215 atoms): 339 to 402 s each on 32 vCPUs (AMD EPYC, Intel Xeon).", "optB88-vdW single point on a slab in our DFT code, with a search for lower electronic states, 2 runs (205 to 215 atoms): 154 to 749 s each on 32 vCPUs (AMD EPYC, Intel Xeon).", "RPBE single point on a slab in our DFT code, with a search for lower electronic states, 2 runs (205 to 215 atoms): 139 to 349 s each on 32 vCPUs (Intel Xeon)."]}